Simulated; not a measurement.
{"formula": "Na3Au2Sn4", "space_group": "C2/m", "property": "optical response and colour of a metal", "method": {"name": "r²SCAN", "program": "dft", "known_error": "In our tests on 21 metals, its reflectance near 633 nm missed the measured one by 4 percentage points in the median, but by 19 to 28 in copper, TiN and AuAl₂, and in an earlier test by 38 in VN."}, "notes": ["The spectrum is that of independent particles, without local fields or spin–orbit coupling. The free electrons' damping isn't calculated, but taken as 0.1 eV. The transitions between bands are smeared by 0.1 eV, and their lifetimes, which would smooth peaks and dips, are left out.", "A reflectance is a flat surface's at normal incidence, and the colour is that of its mirror reflection in daylight. They and ε are means over polarisations. The film is free-standing and has that mean ε, and the sunlight is AM1.5G. The sphere is far smaller than the wavelength, and a value for a range is a mean over photon energy.", "r²SCAN puts the filled d bands of Au too high, so any transitions from them begin too low, in a true metal by some tenths of an eV.", "The lowest plasmon is taken as the first energy at which ε₁ rises through zero with an ε₂ under 2, or under 5 if that zero is sharp. The strongest peak of energy loss can lie far higher. Over 8 eV ε₁ often grazes zero, so the plasmon can be many eV wide, and another zero could have counted. Its energy hasn't been tested against measurement."], "structure": {"cell": {"a": 11.301, "b": 4.654, "c": 9.316, "beta": 113.65}, "sites": [["Na", "2a", 0, 0, 0], ["Na", "4i", 0.314, 0, 0.3787], ["Au", "4i", 0.4036, 0, 0.7356], ["Sn", "4i", 0.0137, 0, 0.348], ["Sn", "4i", 0.2524, 0, 0.9018]], "relaxed_in": "r²SCAN", "starting_structure": "a calculated one from the Alexandria database"}, "values": {"unscreened_plasma_energy_of_free_electrons_eV": 3.22, "least_unscreened_plasma_energy_over_polarisations_eV": 2.03, "polarisation_of_plasmon_and_onset": "in the direction in which the crystal conducts best", "lowest_plasmon_eV": 11.6, "interband_onset_eV": null, "reflectance_percent": {"450 nm": 60, "550 nm": 56, "633 nm": 51, "650 nm": 50}, "permittivity_at_633_nm": {"ε1": 15, "ε2": 22}, "interband_ε2": {"0.5 eV": 15, "0.75 eV": 12, "1 eV": 12, "1.25 eV": 15, "1.5 eV": 16, "2 eV": 23, "3 eV": 17, "5 eV": 4.3}, "colour_CIELAB": {"L*": 79, "a*": -3, "b*": -4, "C*": 5}, "sunlight_absorbed_by_an_opaque_piece_percent": 49, "daylight_through_a_10_nm_film_percent": 16, "width_of_hyperbolic_range_eV": 0.04, "absorption_of_a_small_sphere_in_water_um2_per_um3": {"400 to 700 nm": 10, "700 to 1350 nm": 4.2}, "mean_interband_ε2_from_800_to_2500_nm": 14}, "ground_state": {"method": "r²SCAN", "program": "dft", "energy_above_hull_meV_per_atom": 0, "magnetic_order": "none"}, "notes_on_the_results": {"notes": ["The free electrons' plasma energy is 3.22 eV (4.0 along b, 3.3 at 21° from c and 2.0 at 44° from a). The plasmon is given for light polarised in the direction in which the crystal conducts best. That polarisation's ε₁ first rises through zero at 0.84 eV, but with an ε₂ of 12 that is too damped to count as a plasmon. The lowest zero that is sharp, or has little loss, is the plasmon at 11.60 eV.", "Up to 8 eV, the mean ε₂ of the transitions between bands has a local peak of 29 at 2.3 eV. For light polarised in the direction in which the crystal conducts best, the ε₂ of the transitions between bands is already over 1 at 0.3 eV, the lowest energy that is looked at, so no onset is given. A clear window, in which it stays under 1 just above the plasmon, is looked for only where the plasmon lies under 5 eV.", "At 633 nm, depending on the polarisation, the reflectance runs from 48 to 54%, a contrast of 6 points.", "The absorption of a small sphere of it in water has no strong, clear peak between 0.5 and 5 eV, but rises to 122 μm² per μm³ by 5 eV. The sphere's plasmon needs ε₁ near −3.5 and a small ε₂.", "From 0.47 eV to 0.84 eV, ε₁ is negative for one polarisation and positive for another, and that is the widest of several such stretches. But to count as hyperbolic it has to be larger in size than ε₂ in both, and no such range is 0.05 eV wide. Within that stretch it comes nearest at 0.66 eV, where ε is −16 + 14i along b and 9.3 + 8.0i at 34° from a."]}, "run_times": {"this_property": ["r²SCAN single point with independent-particle optics (9 atoms, 288 k-points, 144-point k-mesh for the optics, 124 bands, k·p interpolation between the k-points): 68 s on 4 vCPUs (AMD EPYC)."]}}